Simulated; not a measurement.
{"series": "Ions by the loss of Cl from GeClₙ(OEt), in the gas", "what_changes": "the number of Cl ligands, n", "about": "These values are gathered from the members' own records, and the series may have further members that aren't given here. A pair of members is compared in the methods that have both. The methods disagree on it if two put it in opposite orders, each by more than any stated margin, and it's otherwise too close to tell if one is within that margin. Signs are counted likewise. A percentage is null where the mean size is within the margin. Agreement between methods doesn't show that they're right.", "quantities": [{"quantity": "the threshold at 0 K of dissociative attachment, with the electron on what is lost, in eV", "methods_and_checks": ["A threshold is the least energy that an electron has to bring for the parts at rest, with no barrier or resonance calculated, and a negative one means that the step gives out energy. Single points in PySCF, in a triple-zeta basis with diffuse functions (quadruple zeta for CCSD(T)), on ωB97X-D3(BJ) structures, with a shared spin–orbit shift and, unless the value is vertical, zero-point energy. A member may never have been made. Each ion has the lowest form that any start reached. Other isomers weren't searched for, and may lie lower. Thresholds of attachment aren't checked against measurements."], "members": [{"member": "e⁻ + GeCl(OEt) → Ge(OEt) + Cl⁻", "ωB97M-V": 0.74, "PBE0-D3(BJ)": 0.77, "r²SCAN-D4": 0.76, "B2GP-PLYP-D3(BJ)": 0.77, "CCSD(T)": 0.75}, {"member": "e⁻ + GeCl2(OEt) → GeCl(OEt) + Cl⁻", "ωB97M-V": -1.79, "PBE0-D3(BJ)": -1.57, "r²SCAN-D4": -1.51, "B2GP-PLYP-D3(BJ)": -1.7, "CCSD(T)": -1.75}, {"member": "e⁻ + GeCl3(OEt) → GeCl2(OEt) + Cl⁻", "ωB97M-V": 0.29, "PBE0-D3(BJ)": 0.3, "r²SCAN-D4": 0.21, "B2GP-PLYP-D3(BJ)": 0.37, "CCSD(T)": 0.44}], "agreement": {"margin": 0.05, "all methods": {"on_each_member's_sign": {"agree": 3, "disagree": 0}, "on_each_pair's_order": {"agree": 3, "disagree": 0}}, "PBE0-D3(BJ) against ωB97M-V": {"on_each_member's_sign": {"agree": 3, "disagree": 0}, "on_each_pair's_order": {"agree": 3, "disagree": 0}, "mean_difference": 0.0867, "mean_absolute_difference_as_percent_of_the_mean_size": 9.2, "mean_absolute_difference_in_changes_between_members_as_percent_of_their_mean_size": 8.3}, "r²SCAN-D4 against ωB97M-V": {"on_each_member's_sign": {"agree": 3, "disagree": 0}, "on_each_pair's_order": {"agree": 3, "disagree": 0}, "mean_difference": 0.0733, "mean_absolute_difference_as_percent_of_the_mean_size": 13.5, "mean_absolute_difference_in_changes_between_members_as_percent_of_their_mean_size": 14.2}, "B2GP-PLYP-D3(BJ) against ωB97M-V": {"on_each_member's_sign": {"agree": 3, "disagree": 0}, "on_each_pair's_order": {"agree": 3, "disagree": 0}, "mean_difference": 0.0667, "mean_absolute_difference_as_percent_of_the_mean_size": 7.1, "mean_absolute_difference_in_changes_between_members_as_percent_of_their_mean_size": 2.4}, "CCSD(T) against ωB97M-V": {"on_each_member's_sign": {"agree": 3, "disagree": 0}, "on_each_pair's_order": {"agree": 3, "disagree": 0}, "mean_difference": 0.0667, "mean_absolute_difference_as_percent_of_the_mean_size": 7.1, "mean_absolute_difference_in_changes_between_members_as_percent_of_their_mean_size": 5.5}}}, {"quantity": "the threshold at 0 K of dissociative ionisation, in eV", "methods_and_checks": ["A threshold is the least energy that an electron has to bring for the parts at rest, with no barrier or resonance calculated, and a negative one means that the step gives out energy. Single points in PySCF, in a triple-zeta basis with diffuse functions (quadruple zeta for CCSD(T)), on ωB97X-D3(BJ) structures, with a shared spin–orbit shift and, unless the value is vertical, zero-point energy. A member may never have been made. Each ion has the lowest form that any start reached. Other isomers weren't searched for, and may lie lower. The check that follows covers only the members that are marked as within it. On 16 measured thresholds of dissociative ionisation (of halomethanes, three hydrides and three carbonyls), ωB97M-V is off by a mean of 0.25 eV (2.1%), which passes the limit of 3% that was set beforehand, as do its trends."], "members": [{"member": "e⁻ + GeCl(OEt) → Ge(OEt)⁺ + Cl + 2 e⁻", "ωB97M-V": 10.64, "PBE0-D3(BJ)": 10.72, "r²SCAN-D4": 10.78, "B2GP-PLYP-D3(BJ)": 10.58, "CCSD(T)": 10.64}, {"member": "e⁻ + GeCl2(OEt) → GeCl(OEt)⁺ + Cl + 2 e⁻", "ωB97M-V": 11.34, "PBE0-D3(BJ)": 11.34, "r²SCAN-D4": 11.36, "B2GP-PLYP-D3(BJ)": 11.29, "CCSD(T)": 11.37}, {"member": "e⁻ + GeCl3(OEt) → GeCl2(OEt)⁺ + Cl + 2 e⁻", "ωB97M-V": 11.79, "PBE0-D3(BJ)": 11.75, "r²SCAN-D4": 11.77, "B2GP-PLYP-D3(BJ)": 11.71, "CCSD(T)": 11.79}], "agreement": {"margin": 0.05, "all methods": {"on_each_member's_sign": {"agree": 3, "disagree": 0}, "on_each_pair's_order": {"agree": 3, "disagree": 0}}, "PBE0-D3(BJ) against ωB97M-V": {"on_each_member's_sign": {"agree": 3, "disagree": 0}, "on_each_pair's_order": {"agree": 3, "disagree": 0}, "mean_difference": 0.0133, "mean_absolute_difference_as_percent_of_the_mean_size": 0.4, "mean_absolute_difference_in_changes_between_members_as_percent_of_their_mean_size": 10.4}, "r²SCAN-D4 against ωB97M-V": {"on_each_member's_sign": {"agree": 3, "disagree": 0}, "on_each_pair's_order": {"agree": 3, "disagree": 0}, "mean_difference": 0.0467, "mean_absolute_difference_as_percent_of_the_mean_size": 0.5, "mean_absolute_difference_in_changes_between_members_as_percent_of_their_mean_size": 13.9}, "B2GP-PLYP-D3(BJ) against ωB97M-V": {"on_each_member's_sign": {"agree": 3, "disagree": 0}, "on_each_pair's_order": {"agree": 3, "disagree": 0}, "mean_difference": -0.0633, "mean_absolute_difference_as_percent_of_the_mean_size": 0.6, "mean_absolute_difference_in_changes_between_members_as_percent_of_their_mean_size": 2.6}, "CCSD(T) against ωB97M-V": {"on_each_member's_sign": {"agree": 3, "disagree": 0}, "on_each_pair's_order": {"agree": 3, "disagree": 0}, "mean_difference": 0.01, "mean_absolute_difference_as_percent_of_the_mean_size": 0.1, "mean_absolute_difference_in_changes_between_members_as_percent_of_their_mean_size": 2.6}}}, {"quantity": "the threshold at 0 K of dissociative attachment, with the electron on what remains, in eV", "methods_and_checks": ["A threshold is the least energy that an electron has to bring for the parts at rest, with no barrier or resonance calculated, and a negative one means that the step gives out energy. Single points in PySCF, in a triple-zeta basis with diffuse functions (quadruple zeta for CCSD(T)), on ωB97X-D3(BJ) structures, with a shared spin–orbit shift and, unless the value is vertical, zero-point energy. A member may never have been made. Each ion has the lowest form that any start reached. Other isomers weren't searched for, and may lie lower. Thresholds of attachment aren't checked against measurements."], "members": [{"member": "e⁻ + GeCl(OEt) → Ge(OEt)⁻ + Cl", "ωB97M-V": 3.71, "PBE0-D3(BJ)": 3.55, "r²SCAN-D4": 3.52, "B2GP-PLYP-D3(BJ)": 3.67, "CCSD(T)": 3.6}, {"member": "e⁻ + GeCl2(OEt) → GeCl(OEt)⁻ + Cl", "ωB97M-V": 1.02, "PBE0-D3(BJ)": 1.1, "r²SCAN-D4": 1.16, "B2GP-PLYP-D3(BJ)": 1.05, "CCSD(T)": 1.0}, {"member": "e⁻ + GeCl3(OEt) → GeCl2(OEt)⁻ + Cl", "ωB97M-V": 0.31, "PBE0-D3(BJ)": 0.42, "r²SCAN-D4": 0.43, "B2GP-PLYP-D3(BJ)": 0.4, "CCSD(T)": 0.42}], "agreement": {"margin": 0.05, "all methods": {"on_each_member's_sign": {"agree": 3, "disagree": 0}, "on_each_pair's_order": {"agree": 3, "disagree": 0}}, "PBE0-D3(BJ) against ωB97M-V": {"on_each_member's_sign": {"agree": 3, "disagree": 0}, "on_each_pair's_order": {"agree": 3, "disagree": 0}, "mean_difference": 0.01, "mean_absolute_difference_as_percent_of_the_mean_size": 6.9, "mean_absolute_difference_in_changes_between_members_as_percent_of_their_mean_size": 7.9}, "r²SCAN-D4 against ωB97M-V": {"on_each_member's_sign": {"agree": 3, "disagree": 0}, "on_each_pair's_order": {"agree": 3, "disagree": 0}, "mean_difference": 0.0233, "mean_absolute_difference_as_percent_of_the_mean_size": 8.9, "mean_absolute_difference_in_changes_between_members_as_percent_of_their_mean_size": 9.7}, "B2GP-PLYP-D3(BJ) against ωB97M-V": {"on_each_member's_sign": {"agree": 3, "disagree": 0}, "on_each_pair's_order": {"agree": 3, "disagree": 0}, "mean_difference": 0.0267, "mean_absolute_difference_as_percent_of_the_mean_size": 3.2, "mean_absolute_difference_in_changes_between_members_as_percent_of_their_mean_size": 3.8}, "CCSD(T) against ωB97M-V": {"on_each_member's_sign": {"agree": 3, "disagree": 0}, "on_each_pair's_order": {"agree": 3, "disagree": 0}, "mean_difference": -0.00667, "mean_absolute_difference_as_percent_of_the_mean_size": 4.8, "mean_absolute_difference_in_changes_between_members_as_percent_of_their_mean_size": 6.5}}}]}